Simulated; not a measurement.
{"subject": "A step of wet etching: the Si–Si bond of Si(SiH₃)(OH)₂–SiH₃, attacked in water by OH⁻, with 4 further water molecules", "context": "The cluster is a free molecule that stands for one site of silicon, with no lattice to hold it. The etchant is met in TMAH, KOH and ammonia baths. Clusters and etchants are crossed systematically, so this needn't be a workable etch, and one step's rate isn't a film's etch rate.", "cluster_smiles": "O[Si:1](O)([SiH3])[SiH3:2]", "etchant_smiles": "[OH-:3]", "numbered_atoms": "1 is the centre, 2 leaves it, and 3 or an atom like it attacks. Protons on N, O, S and halogens are free to move, so the names are of the starting forms.", "total_charge": -1, "method": {"search": "A learned potential (OrbMol-v2), with a correction for the solvent that we fitted to DFT, searched at random for the complexes, intermediates and saddles, with protons passing directly or by way of the other molecules. It kept only paths on which the named etchant breaks the named bond, though a water may bind the centre too, and which leave the cluster's other bonds whole. So an attack by another of the molecules, on another bond or on a capping group may be faster. Most of that search ran on a quicker network that we taught to copy the potential, which then refined the lowest. All structures are closed shells, so no path by way of radicals, or of the solid's own electrons and holes, was searched.", "structures_and_vibrations": "B3LYP-D4 in PySCF, in a C-PCM continuum of water with SMD's radii (but at least 2 Å for metals), then converged the lowest candidates, followed each saddle downhill to both its ends by relaxations in short steps, and gave the vibrations, by differences of its forces. Its basis is def2-SVP on H to F, and def2-TZVP on heavier atoms without the main groups' f functions, with diffuse functions on N, chalcogens and halogens. Every structure, vibration and energy here is from DFT or beyond. ", "energies": "Final energies are single points by PySCF, in the def2-TZVPD basis with density fitting, in SMD's continuum of water at 25 °C, with SMD18's radii for Br and I and at least 2 Å for each metal. Elements past Kr have def2's scalar-relativistic core potentials, and there is no other relativity, no spin–orbit coupling and no counterpoise correction. The second continuum is C-PCM, with 1.2 times the van der Waals radii (1.32 Å for H, and at least 2.4 Å for metals) and no surface tensions. The values in a vacuum are on the same structures. There most ions with two or more negative charges don't bind their last electrons, which only the basis holds in. CCSD(T) is a composite estimate of its basis limit in a vacuum, with ωB97M-V's solvation energy added: Hartree–Fock in quadruple zeta, MP2's correlation extrapolated from triple and quadruple zeta (both by PySCF), and Psi4's DLPNO-CCSD(T) less its local MP2 in triple zeta, with its normal cut-offs, but for a tight one on pairs and looser ones on triples. The bases are jun-cc-pV(n+d)Z for H, B to F and Al to Cl, cc-pwCVnZ for the d block, and aug-cc-pwCVnZ less its highest diffuse shell for the heavier p block, with core potentials from Cu on. The d block's outer cores and the heavier p block's d shells are correlated, and other cores are frozen. On 14 small reactions of ours, the local approximation was 0.014 eV (0.6% of their mean size) from canonical CCSD(T) on average, and at most 0.04 eV (3%), and bound every complex a little too weakly.", "charges_and_bond_orders": "Charges, Wiberg's bond orders (both in intrinsic atomic orbitals) and frontier levels are ωB97M-V's in SMD. Atoms are numbered by their lines in that point's own structure, and angles are in degrees.", "free_energies": "A free energy adds to each method's energy the zero-point and thermal terms of a rigid rotor and harmonic oscillator, with Grimme's free-rotor entropy for soft modes, at 1 mol/L. Each state is the lowest arrangement that was found for it, with no symmetry number or entropy of conformers, so values are for one bond. Changes of conformer and of hydrogen bonds, the moves of protons away from an intermediate's centre or within the reactants' and products' complexes, and a metal's uptake of water are all taken to be fast.", "barriers_and_rates": "The barrier is the largest rise in free energy along the path, from the separate reactants, their complex, or any intermediate that is reached before that rise's top. B3LYP-D4, with estimated thermal terms, judges which minima off the path are so reached. But where such a minimum seemed deep enough to raise the barrier, and its way in lay within about 30 kJ/mol of that top, ωB97M-V at 25 °C settles it for all methods. Every method's barrier is along the path that is lowest by ωB97M-V, which needn't be its own lowest. Rates are Eyring's, with no tunnelling or recrossing. The continuum is that of pure water at 25 °C at every temperature, which is a rough stand-in for a hot or concentrated bath, and its own entropy is counted in the energy. Bringing molecules together costs a gas's entropy here, so a barrier from the separate reactants probably grows too fast with temperature, by roughly 15 kJ/mol in 100 K, and these rates give no reliable activation energy."}, "known_errors": "These calculations missed their check against measurements, in every method. On 31 measured rates of molecules in water, ωB97M-V's barriers are 13 kJ/mol (17%) off on average, which is over a hundredfold in rate. It orders 49 of 53 clearly different pairs of molecules' rates rightly, but its differences are about as far off as the measured ones are large. Against 19 etch rates of Si, Ge and their compounds, each taken as one site's barrier, it's 27 kJ/mol (30%) off, and orders only 16 of 21 clear pairs rightly, so it doesn't predict selectivities. Its 22 activation energies are 30 kJ/mol (51%) too low on average. No molecule tested an oxidation, fluoride's attack on Si, or any bond of Si or Ge but Si–O, and nothing tested HfO₂, ZrO₂, a low-k film or any III–V compound but AlN. For Si–Si and Si–H bonds, ωB97M-V's barriers are 4 kJ/mol (5%) off on average against five etch rates of silicon, in baths with no oxidant. Water's own path also runs in such a bath, so a barrier above water's doesn't mean that this etchant slows the step. In our own tests, three new searches in place of the one, with an earlier and less thorough way of following them up, moved 102 barriers by 4 kJ/mol (6%) on average, 13 of them by over 10, and by at most 26. Converging and vibrating the structures again in a triple-zeta basis on every atom moved 21 smaller cases' barriers by 1.2 kJ/mol (1.4%) on average, and by at most 4. The forces leave out the grid's response. Adding it, on a finer grid, moved 34 structures' free energies by 0.3 kJ/mol on average (0.4% of a typical barrier), and by at most 3.", "separate_reactants": {"about": "The zero of every level is the cluster alone at 1 mol/L, and the etchant together with its waters at 1 mol/L, each in the continuum. The etchant's waters are arranged as in a further search, for forms with fewer hydrogen bonds, whose softer vibrations lower the free energy. ", "cluster": {"centre": "Si2", "centre's_charge": 1.08, "centre's_neighbours": [{"atoms": "Si2–Si5", "group": "SiH₃, which leaves", "length_ang": 2.353, "bond_order": 0.93, "charge": 0.33}, {"atoms": "Si2–O1", "group": "OH", "length_ang": 1.664, "bond_order": 0.75, "charge": -0.91, "hydrogen_bonds_accepted": 0, "angle_from_the_leaving_atom": 111}, {"atoms": "Si2–O3", "group": "OH", "length_ang": 1.664, "bond_order": 0.75, "charge": -0.91, "hydrogen_bonds_accepted": 0, "angle_from_the_leaving_atom": 104}, {"atoms": "Si2–Si4", "group": "SiH₃", "length_ang": 2.353, "bond_order": 0.93, "charge": 0.33, "angle_from_the_leaving_atom": 115}], "highest_filled_eV": -9.265, "lowest_empty_eV": 0.773}, "etchant_with_its_waters": {"molecules": "OH⁻ + 4 H₂O", "highest_filled_eV": -9.997}}, "mechanism": "associative: the centre takes a new group, and the bond breaks afterwards", "lowest_path_found": [{"point": "the reactants' complex", "molecules": "Si₃H₇O₂⁻ + 5 H₂O", "free_energy_at_25_C_kJ_per_mol": {"ωB97M-V": -14.8, "PBE0-D3(BJ)": -20.7, "r²SCAN-D4": -22.3, "LC-ωPBE-D3(BJ)": -11.1, "CCSD(T)": -13.6, "ωB97M-V in C-PCM": -21.3}, "energy_without_thermal_terms_by_ωB97M-V_kJ_per_mol": -85.7, "centre": "Si2", "centre's_charge": 1.1, "centre's_neighbours": [{"atoms": "Si2–Si5", "group": "SiH₃, which leaves", "length_ang": 2.366, "bond_order": 0.91, "charge": 0.29}, {"atoms": "Si2–O1", "group": "OH", "length_ang": 1.671, "bond_order": 0.73, "charge": -0.94, "hydrogen_bonds_accepted": 0, "angle_from_the_leaving_atom": 104}, {"atoms": "Si2–O3", "group": "O", "length_ang": 1.611, "bond_order": 0.91, "charge": -1.02, "hydrogen_bonds_accepted": 3, "angle_from_the_leaving_atom": 112}, {"atoms": "Si2–Si4", "group": "SiH₃", "length_ang": 2.373, "bond_order": 0.88, "charge": 0.25, "angle_from_the_leaving_atom": 109}]}, {"point": "saddle 1", "what": "Between the two ends of its descents, Si2–O8 forms.", "unstable_mode_per_cm": "102i", "that_mode_mostly_changes": ["Si2–O8"], "free_energy_at_25_C_kJ_per_mol": {"ωB97M-V": 38.2, "PBE0-D3(BJ)": 41.3, "r²SCAN-D4": 36.8, "LC-ωPBE-D3(BJ)": 46.9, "CCSD(T)": 47.0, "ωB97M-V in C-PCM": 28.8}, "energy_without_thermal_terms_by_ωB97M-V_kJ_per_mol": -43.1, "centre": "Si2", "centre's_charge": 1.08, "centre's_neighbours": [{"atoms": "Si2–Si5", "group": "SiH₃, which leaves", "length_ang": 2.347, "bond_order": 0.92, "charge": 0.31}, {"atoms": "Si2–O1", "group": "OH", "length_ang": 1.712, "bond_order": 0.65, "charge": -0.94, "hydrogen_bonds_accepted": 0, "angle_from_the_leaving_atom": 105}, {"atoms": "Si2–O3", "group": "OH", "length_ang": 1.68, "bond_order": 0.71, "charge": -0.89, "hydrogen_bonds_accepted": 1, "angle_from_the_leaving_atom": 112}, {"atoms": "Si2–Si4", "group": "SiH₃", "length_ang": 2.335, "bond_order": 0.93, "charge": 0.34, "angle_from_the_leaving_atom": 119}, {"atoms": "Si2–O8", "group": "OH", "length_ang": 2.37, "bond_order": 0.2, "charge": -0.9, "hydrogen_bonds_accepted": 2, "angle_from_the_leaving_atom": 79}]}, {"point": "intermediate 1", "what": "an adduct", "molecules": "Si₃H₉O₃⁻ + 4 H₂O", "free_energy_at_25_C_kJ_per_mol": {"ωB97M-V": 15.6, "PBE0-D3(BJ)": 20.0, "r²SCAN-D4": 17.9, "LC-ωPBE-D3(BJ)": 23.8, "CCSD(T)": 20.9, "ωB97M-V in C-PCM": 6.7}, "energy_without_thermal_terms_by_ωB97M-V_kJ_per_mol": -64.6, "centre": "Si2", "centre's_charge": 1.12, "centre's_neighbours": [{"atoms": "Si2–Si5", "group": "SiH₃, which leaves", "length_ang": 2.368, "bond_order": 0.89, "charge": 0.27}, {"atoms": "Si2–O1", "group": "OH", "length_ang": 1.839, "bond_order": 0.48, "charge": -0.92, "hydrogen_bonds_accepted": 1, "angle_from_the_leaving_atom": 90}, {"atoms": "Si2–O3", "group": "OH", "length_ang": 1.813, "bond_order": 0.52, "charge": -0.9, "hydrogen_bonds_accepted": 1, "angle_from_the_leaving_atom": 90}, {"atoms": "Si2–Si4", "group": "SiH₃", "length_ang": 2.365, "bond_order": 0.89, "charge": 0.28, "angle_from_the_leaving_atom": 119}, {"atoms": "Si2–O6", "group": "OH", "length_ang": 1.715, "bond_order": 0.66, "charge": -0.87, "hydrogen_bonds_accepted": 1, "angle_from_the_leaving_atom": 123}]}, {"point": "saddle 2", "what": "Between the two ends of its descents, Si2–Si5 breaks.", "unstable_mode_per_cm": "102i", "that_mode_mostly_changes": ["Si2–Si5"], "free_energy_at_25_C_kJ_per_mol": {"ωB97M-V": 15.0, "PBE0-D3(BJ)": 19.0, "r²SCAN-D4": 19.5, "LC-ωPBE-D3(BJ)": 33.2, "CCSD(T)": 24.2, "ωB97M-V in C-PCM": 7.7}, "energy_without_thermal_terms_by_ωB97M-V_kJ_per_mol": -59.2, "note": "By ωB97M-V, with the thermal terms, it lies under a neighbouring minimum, and so is no barrier from that side.", "centre": "Si2", "centre's_charge": 1.39, "centre's_neighbours": [{"atoms": "Si2–Si5", "group": "SiH₃, which leaves", "length_ang": 2.973, "bond_order": 0.39, "charge": -0.14}, {"atoms": "Si2–O1", "group": "OH", "length_ang": 1.714, "bond_order": 0.6, "charge": -0.9, "hydrogen_bonds_accepted": 1, "angle_from_the_leaving_atom": 176}, {"atoms": "Si2–O3", "group": "OH", "length_ang": 1.672, "bond_order": 0.72, "charge": -0.9, "hydrogen_bonds_accepted": 0, "angle_from_the_leaving_atom": 84}, {"atoms": "Si2–Si4", "group": "SiH₃", "length_ang": 2.329, "bond_order": 0.91, "charge": 0.28, "angle_from_the_leaving_atom": 80}, {"atoms": "Si2–O6", "group": "OH", "length_ang": 1.689, "bond_order": 0.67, "charge": -0.85, "hydrogen_bonds_accepted": 2, "angle_from_the_leaving_atom": 84}]}, {"point": "intermediate 2", "what": "an intermediate with the bond broken and a new group on the centre", "molecules": "Si₂H₆O₃ + SiH₃⁻ + 4 H₂O", "free_energy_at_25_C_kJ_per_mol": {"ωB97M-V": -14.6, "PBE0-D3(BJ)": -8.1, "r²SCAN-D4": -12.3, "LC-ωPBE-D3(BJ)": 11.5, "CCSD(T)": -4.8, "ωB97M-V in C-PCM": -25.6}, "energy_without_thermal_terms_by_ωB97M-V_kJ_per_mol": -90.6, "centre": "Si2", "centre's_charge": 1.51, "centre's_neighbours": [{"atoms": "Si2–Si5", "group": "SiH₃, which leaves", "length_ang": 4.239, "bond_order": 0, "charge": -0.27}, {"atoms": "Si2–O1", "group": "OH", "length_ang": 1.647, "bond_order": 0.77, "charge": -0.94, "hydrogen_bonds_accepted": 0, "angle_from_the_leaving_atom": 74}, {"atoms": "Si2–O3", "group": "OH", "length_ang": 1.646, "bond_order": 0.78, "charge": -0.93, "hydrogen_bonds_accepted": 0, "angle_from_the_leaving_atom": 145}, {"atoms": "Si2–Si4", "group": "SiH₃", "length_ang": 2.34, "bond_order": 0.92, "charge": 0.31, "angle_from_the_leaving_atom": 102}, {"atoms": "Si2–O6", "group": "OH", "length_ang": 1.652, "bond_order": 0.73, "charge": -0.92, "hydrogen_bonds_accepted": 1, "angle_from_the_leaving_atom": 44}]}, {"point": "saddle 3", "what": "Between the two ends of its descents, H19 moves from O6 to Si5.", "unstable_mode_per_cm": "1111i", "that_mode_mostly_changes": ["O6–H19", "Si5–H19"], "free_energy_at_25_C_kJ_per_mol": {"ωB97M-V": -7.8, "PBE0-D3(BJ)": -6.8, "r²SCAN-D4": -16.9, "LC-ωPBE-D3(BJ)": 11.1, "CCSD(T)": 3.1, "ωB97M-V in C-PCM": -13.6}, "energy_without_thermal_terms_by_ωB97M-V_kJ_per_mol": -69.2, "centre": "Si2", "centre's_charge": 1.49, "centre's_neighbours": [{"atoms": "Si2–Si5", "group": "SiH₃, which leaves", "length_ang": 4.173, "bond_order": 0, "charge": -0.01}, {"atoms": "Si2–O1", "group": "OH", "length_ang": 1.672, "bond_order": 0.69, "charge": -0.92, "hydrogen_bonds_accepted": 1, "angle_from_the_leaving_atom": 85}, {"atoms": "Si2–O3", "group": "OH", "length_ang": 1.669, "bond_order": 0.7, "charge": -0.91, "hydrogen_bonds_accepted": 1, "angle_from_the_leaving_atom": 94}, {"atoms": "Si2–Si4", "group": "SiH₃", "length_ang": 2.348, "bond_order": 0.9, "charge": 0.29, "angle_from_the_leaving_atom": 150}, {"atoms": "Si2–O6", "group": "OH", "length_ang": 1.607, "bond_order": 0.92, "charge": -1.02, "hydrogen_bonds_accepted": 0, "angle_from_the_leaving_atom": 38}], "other_changing_bonds": [{"atoms": "Si5–H19", "length_ang": 1.85, "bond_order": 0.54}, {"atoms": "O6–H19", "length_ang": 1.226, "bond_order": 0.4}]}, {"point": "the products' complex", "molecules": "Si₂H₅O₃⁻ + SiH₄ + 4 H₂O", "free_energy_at_25_C_kJ_per_mol": {"ωB97M-V": -120.8, "PBE0-D3(BJ)": -103.0, "r²SCAN-D4": -119.2, "LC-ωPBE-D3(BJ)": -103.8, "CCSD(T)": -113.6, "ωB97M-V in C-PCM": -128.2}, "energy_without_thermal_terms_by_ωB97M-V_kJ_per_mol": -185.7, "centre": "Si2", "centre's_charge": 1.54, "centre's_neighbours": [{"atoms": "Si2–Si5", "group": "SiH₄, which leaves", "length_ang": 4.085, "bond_order": 0, "charge": 0.57}, {"atoms": "Si2–O1", "group": "OH", "length_ang": 1.662, "bond_order": 0.71, "charge": -0.95, "hydrogen_bonds_accepted": 0}, {"atoms": "Si2–O3", "group": "OH", "length_ang": 1.662, "bond_order": 0.71, "charge": -0.95, "hydrogen_bonds_accepted": 0}, {"atoms": "Si2–Si4", "group": "SiH₃", "length_ang": 2.358, "bond_order": 0.84, "charge": 0.22}, {"atoms": "Si2–O6", "group": "O", "length_ang": 1.595, "bond_order": 0.94, "charge": -1.06, "hydrogen_bonds_accepted": 2}]}], "barrier": {"at_25_C_kJ_per_mol": {"ωB97M-V": 53.0, "PBE0-D3(BJ)": 62.0, "r²SCAN-D4": 59.1, "LC-ωPBE-D3(BJ)": 58.1, "CCSD(T)": 60.7, "ωB97M-V in C-PCM": 50.1}, "range_over_the_methods_kJ_per_mol": 11.9, "that_range_as_percent_of_ωB97M-V's_barrier": 22, "by_ωB97M-V_it_runs": "from the reactants' complex to saddle 1", "its_parts_by_ωB97M-V_kJ_per_mol": {"energy_in_a_vacuum": 38.3, "the_continuum": 4.3, "zero_point_energy": 2.0, "thermal_enthalpy": -5.5, "minus_T_times_entropy": 14.0}, "the_same_rise_by_the_structures'_B3LYP-D4_kJ_per_mol": 68.4}, "rates": [{"celsius": 25, "barrier_by_ωB97M-V_kJ_per_mol": 53.0, "log10_of_the_rate_per_second_with_1_mol_per_L_of_etchant": {"ωB97M-V": 3.5, "PBE0-D3(BJ)": 1.9, "r²SCAN-D4": 2.4, "LC-ωPBE-D3(BJ)": 2.6, "CCSD(T)": 2.2, "ωB97M-V in C-PCM": 4.0}, "log10_of_the_dilute_rate_constant_from_the_separate_reactants_by_ωB97M-V_L_per_mol_s": 6.1}, {"celsius": 80, "barrier_by_ωB97M-V_kJ_per_mol": 54.7, "log10_of_the_rate_per_second_with_1_mol_per_L_of_etchant": {"ωB97M-V": 4.8, "PBE0-D3(BJ)": 3.4, "r²SCAN-D4": 3.9, "LC-ωPBE-D3(BJ)": 4.0, "CCSD(T)": 3.6, "ωB97M-V in C-PCM": 5.2}}], "net_reaction": {"about": "That bond's reaction with the neutral reagent, between separate molecules in the continuum with no explicit water, each at 1 mol/L but for water, which is pure. Against eight measured equilibria, ωB97M-V's net reactions are 28 kJ/mol (109%) too favourable for the four in which HF replaces a borate's OH, and 6 (47%) off on average for the rest.", "smiles": "O + O[Si](O)([SiH3])[SiH3] >> O[Si](O)(O)[SiH3] + [SiH4]", "free_energy_at_25_C_kJ_per_mol": {"ωB97M-V": -127.6, "PBE0-D3(BJ)": -106.6, "r²SCAN-D4": -122.2, "LC-ωPBE-D3(BJ)": -113.1, "CCSD(T)": -122.5, "ωB97M-V in C-PCM": -131.7}, "energy_without_thermal_terms_by_ωB97M-V_kJ_per_mol": -112.7}, "starts_in_the_search": 9278, "series": ["Si–SiH₃, with OH or SiH₃ on the centre, in which what changes is the number of SiH₃ groups on the centre", "Si(SiH₃)–SiH₃, with H or OH on the centre, in which what changes is the number of OH groups on the centre", "Si(SiH₃)–SiH₃, with OH or F on the centre, in which what changes is the number of F groups on the centre", "M(OH)₂ with two M′H₃ groups, one of which leaves, in which what changes is the elements M and M′", "Si(SiH₃)(OH)₂–SiH₃ with each etchant"], "structures_ang": {"the separate cluster": ["O -1.272 -1.494 0.429", "Si -0.250 -0.180 0.429", "O -0.117 0.490 1.946", "Si -1.259 1.321 -1.077", "Si 1.951 -0.820 -0.104", "H -1.014 -2.288 0.924", "H -0.899 0.903 2.347", "H -2.605 1.724 -0.587", "H -0.422 2.542 -1.217", "H -1.409 0.693 -2.417", "H 2.867 0.349 -0.034", "H 1.998 -1.378 -1.482", "H 2.433 -1.861 0.844"], "the reactants' complex": ["O 1.343 -0.268 -1.528", "Si -0.194 -0.556 -0.940", "O -0.253 -0.651 0.668", "Si -1.607 1.178 -1.733", "Si -0.835 -2.587 -1.970", "O 2.725 1.420 0.125", "O -1.194 -2.858 1.804", "O 2.032 -0.504 2.013", "O 0.803 3.303 0.821", "O -0.892 1.522 1.989", "H -0.544 -3.547 1.606", "H 2.085 2.138 0.350", "H -1.816 1.081 -3.207", "H -2.960 1.130 -1.106", "H -1.054 2.539 -1.469", "H -0.035 -3.744 -1.472", "H -2.269 -2.895 -1.704", "H -0.670 -2.544 -3.452", "H 2.514 -1.337 1.901", "H 2.622 0.772 0.861", "H -0.829 -2.032 1.370", "H -1.835 1.694 1.853", "H 1.173 -0.627 1.510", "H 0.377 3.606 0.004", "H 0.137 2.696 1.238", "H -0.697 0.669 1.485", "H 1.871 0.401 -1.017"], "saddle 1": ["O 2.081 2.165 1.294", "Si 1.139 0.784 0.929", "O -0.302 1.551 0.531", "Si 2.450 -0.071 -0.804", "Si 0.997 -0.400 2.950", "O -2.738 -0.035 -2.161", "O -0.980 2.184 -2.137", "O -0.020 -1.161 0.226", "O -0.660 -1.847 -2.223", "O -2.381 -0.294 0.610", "H 1.741 2.741 1.996", "H -1.115 1.002 0.595", "H 1.714 -0.091 -2.098", "H 2.891 -1.462 -0.510", "H 3.698 0.717 -1.052", "H -0.420 -0.633 3.348", "H 1.654 0.298 4.097", "H 1.648 -1.736 2.839", "H -2.031 -0.707 -2.317", "H -0.641 2.060 -1.225", "H -1.628 1.450 -2.232", "H -1.496 -0.805 0.540", "H 0.325 -1.973 0.623", "H -0.360 -1.581 -1.289", "H 0.057 -1.562 -2.808", "H -2.847 -0.073 -1.187", "H -2.772 -0.520 1.466"], "intermediate 1": ["O 0.624 2.005 0.223", "Si 0.419 0.335 0.964", "O 0.100 -1.342 1.576", "Si 1.322 0.938 3.065", "Si 1.874 -0.551 -0.681", "O -1.266 0.536 0.714", "O -2.400 -1.277 -1.026", "O -0.251 2.379 -2.284", "O -1.623 0.154 -3.298", "O -0.584 -3.237 -0.198", "H 1.524 2.355 0.290", "H -0.588 -1.381 2.258", "H 2.571 0.169 3.354", "H 0.377 0.596 4.173", "H 1.677 2.379 3.246", "H 1.208 -0.612 -2.017", "H 3.061 0.337 -0.866", "H 2.415 -1.918 -0.424", "H -1.487 1.424 0.397", "H -2.063 -0.616 -0.373", "H -1.840 -2.065 -0.846", "H -0.828 3.156 -2.254", "H 0.072 2.259 -1.347", "H -1.888 -0.386 -2.519", "H -1.147 0.926 -2.916", "H -0.307 -2.582 0.503", "H -0.971 -3.980 0.287"], "saddle 2": ["O -0.409 0.674 1.545", "Si -0.272 1.233 -0.070", "O -1.439 2.424 0.043", "Si 1.973 1.832 -0.231", "Si -0.153 2.025 -2.933", "O -0.727 -0.269 -0.694", "O 0.971 -1.613 2.239", "O 1.288 -2.236 -0.470", "O -1.220 -3.186 2.658", "O -2.601 -2.027 0.492", "H -0.239 1.346 2.221", "H -1.551 2.951 -0.762", "H 2.754 1.772 1.047", "H 2.106 3.221 -0.750", "H 2.650 0.916 -1.189", "H 1.147 2.318 -3.651", "H -0.799 1.090 -3.944", "H -0.916 3.300 -3.250", "H -0.859 -0.248 -1.655", "H 0.501 -0.766 2.050", "H 1.231 -1.923 1.343", "H 0.581 -1.571 -0.623", "H 2.078 -1.852 -0.881", "H -1.606 -2.939 3.511", "H -0.398 -2.634 2.579", "H -1.946 -1.403 0.116", "H -2.145 -2.435 1.261"], "intermediate 2": ["O -0.806 1.254 1.031", "Si -0.599 1.504 -0.583", "O 0.785 2.334 -0.906", "Si -2.414 2.784 -1.316", "Si -2.331 -2.344 -0.175", "O -0.493 0.062 -1.384", "O 1.936 -1.320 -1.211", "O 2.900 0.867 0.036", "O 1.383 0.077 2.178", "O 1.162 -2.523 1.192", "H -0.068 0.819 1.529", "H -1.120 -0.686 -1.072", "H -2.493 4.089 -0.605", "H -2.308 3.058 -2.775", "H -3.685 2.048 -1.077", "H -1.533 -3.155 0.857", "H -3.494 -2.007 0.753", "H -2.977 -3.545 -0.860", "H 1.093 -0.849 -1.400", "H 1.715 -1.853 -0.410", "H 2.719 0.030 -0.473", "H 3.846 1.055 -0.060", "H 1.634 1.913 -0.618", "H 2.078 0.419 1.564", "H 1.665 0.324 3.072", "H 1.192 -1.654 1.653", "H 0.212 -2.704 1.062"], "saddle 3": ["O 0.045 -1.404 -0.125", "Si -1.204 -0.315 0.093", "O -0.737 1.125 -0.609", "Si -3.081 -0.993 -1.144", "Si 0.619 0.532 3.750", "O -1.520 -0.201 1.665", "O 0.722 -1.698 -2.738", "O 2.478 -0.459 0.816", "O -0.103 0.859 -3.287", "O 1.627 2.101 0.280", "H 1.632 -0.876 0.523", "H 1.541 2.571 1.123", "H -4.192 -0.008 -1.034", "H -3.594 -2.302 -0.652", "H -2.768 -1.154 -2.592", "H 1.904 -0.274 3.662", "H 0.344 0.439 5.236", "H 1.180 1.936 3.650", "H -0.669 0.085 2.500", "H 0.304 -1.575 -1.070", "H 0.136 -2.316 -3.202", "H 2.031 1.227 0.516", "H 2.475 -0.561 1.783", "H 0.449 -0.799 -3.052", "H 0.629 1.463 -3.485", "H 0.095 1.547 -0.258", "H -0.345 1.050 -2.348"], "the products' complex": ["O 1.159 -1.124 1.459", "Si 1.191 -0.176 0.095", "O 1.849 1.232 0.685", "Si 2.733 -1.125 -1.415", "Si -2.221 0.828 2.105", "O -0.222 0.003 -0.623", "O -1.885 -1.988 -0.714", "O -1.000 2.290 -1.558", "O -0.492 -3.320 1.200", "O 1.383 3.423 -0.916", "H 0.598 -1.937 1.410", "H 1.758 2.028 0.107", "H 2.275 -2.453 -1.922", "H 2.934 -0.267 -2.622", "H 4.090 -1.347 -0.831", "H -2.013 -0.635 2.178", "H -0.933 1.543 2.254", "H -3.124 1.236 3.214", "H -1.077 -2.920 0.504", "H -1.800 -2.393 -1.589", "H -1.243 -1.200 -0.717", "H -0.732 1.387 -1.175", "H -1.722 2.603 -0.993", "H -2.861 1.192 0.819", "H -1.060 -3.422 1.978", "H 1.924 3.439 -1.719", "H 0.489 3.104 -1.212"]}, "run_times": ["search by a learned potential (OrbMol-v2) plus a model of solvation (27 atoms): 532 s on 32 vCPUs (Intel Xeon).", "convergence of saddles, with the descents to their ends, by B3LYP-D4 in C-PCM water, in PySCF, 3 runs (27 atoms): 531 to 1,649 s each on 8 vCPUs (AMD EPYC).", "relaxation of the lowest candidates by B3LYP-D4 in C-PCM water, in PySCF, 4 runs (27 atoms): 312 to 439 s each on 8 vCPUs (AMD EPYC, Intel Xeon).", "vibrations by B3LYP-D4 in C-PCM water, in PySCF, 7 runs (27 atoms): 713 to 1,153 s each on 16 vCPUs (AMD EPYC, Intel Xeon).", "search by a learned potential (OrbMol-v2) plus a model of solvation, 3 runs (11 to 14 atoms): 25 to 384 s each on 16 vCPUs (AMD EPYC).", "relaxation of the lowest candidates by B3LYP-D4 in C-PCM water, in PySCF, 5 runs (3 to 14 atoms): 15 to 130 s each on 4 vCPUs (AMD EPYC).", "vibrations by B3LYP-D4 in C-PCM water, in PySCF, 5 runs (3 to 14 atoms): 7 to 368 s each on 4 vCPUs (AMD EPYC, Intel Xeon).", "search by a learned potential (OrbMol-v2) plus a model of solvation, with no result as it stopped with an error: 64 s on 16 vCPUs (AMD EPYC).", "search by a learned potential (OrbMol-v2) plus a model of solvation, 2 runs (3 to 5 atoms): 10 to 16 s each on 4 vCPUs (AMD EPYC).", "def2-TZVPD single points in PySCF, in four functionals in SMD water, and in ωB97M-V also in C-PCM and a vacuum, 12 runs (3 to 27 atoms): 18 to 1,196 s each on 4 vCPUs (AMD EPYC, Intel Xeon)."]}